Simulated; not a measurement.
{"formula": "Co", "space_group": "P6_3/mmc", "property": "the elastic constants, and the bulk, shear and Young's moduli", "method": {"name": "small strains, starting from the crystal as relaxed in rev-vdW-DF2", "program": "VASP 6.6.1", "run_in": "rev-vdW-DF2", "as_run": ["VASP strained the relaxed crystal, in rev-vdW-DF2."], "in_general": "The cell is strained slightly along each independent direction, its atoms are relaxed, and the elastic constants are read from the stresses, in the ground state's own method and magnetic order. The moduli are Hill's means for a dense polycrystal at 0 K. They say how a perfect crystal gives at first, and nothing of when it yields or breaks. Our DFT code, VASP or ABINIT gives the forces and stresses, and our own scripts fit the constants to them. Outside our DFT code they also relax the atoms, and they correct VASP's stress for its cutoff."}, "notes": ["VASP strained the relaxed crystal, in rev-vdW-DF2."], "structure": {"cell": {"a": 2.476, "c": 4}, "sites": [["Co", "2c", "1/3", "2/3", 0.25]], "relaxed_in": "rev-vdW-DF2", "starting_structure": "a measured one from the Crystallography Open Database"}, "values": {"bulk_modulus_in_GPa": 229, "shear_modulus_in_GPa": 113, "Young's_modulus_in_GPa": 290}, "notes_on_the_results": {"notes": ["Elastic constants in GPa (atoms relaxed under strains of about 2%, x along a and y in the plane of a and b): C₁₁ = 387, C₁₂ = 180, C₁₃ = 123, C₃₃ = 435, C₄₄ = 103.", "A polycrystal, by Hill's mean: bulk modulus 229 GPa, shear modulus 113 GPa, Young's modulus 290 GPa, Poisson's ratio 0.29."]}, "run_times": {"this_calculation": ["The learned potential PET-OMat, finite-difference Hessian to precondition DFT's relaxation, 5 runs (2 atoms): 1 to 9 s each on 4 vCPUs (AMD EPYC), summing to 21 s.", "VASP, rev-vdW-DF2 relaxation in a fixed cell for the elastic constants, 5 runs (2 atoms, 22,869 k-points, spin-polarised): from 2.6 min (1 step) to 75 min (3 steps) on 16 vCPUs, summing to 2.6 h.", "Together these used 41 vCPU-hours."]}}